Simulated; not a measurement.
{"what": "The least recoil energy that knocks TiF off a surface, as in sputtering and in the ion step of plasma atomic layer etching", "surface": "bare TiN(100), then modified (N replaced by 3 F: 6 in the cell, or 8.4 per nm²)", "kick": "It's given to the group TiF, led by its Ti, along the outward normal. All its atoms get the same velocity, whereas a real collision usually hits one. Of a recoil of the Ti alone, only 72% would be the motion of the group as a whole, so its threshold could be quite different.", "series": "Other records change the material, its ending, the modifier, its coverage, the kicked atoms or the angle.", "method": "Born–Oppenheimer molecular dynamics in plane-wave PAW DFT, with r²SCAN in VASP, a cutoff of 400 eV and no dipole correction. It has a shifted 2×2 mesh, Gaussian smearing of 0.2 eV, whose free energy it follows, and the PAW files F, N and Ti_pv.", "search": "The kicked atoms are given one common velocity, and the rest start still, at 0 K. Velocity Verlet moves them on VASP's forces, with no thermostat and a time step that keeps each move under about 0.1 Å. As bonds stretch, the electrons are solved again from spin-polarised starts, and a lower state is taken. A trial near the threshold then goes back to about where that state became the lower. The energy that it still gains is added to the outward motion of the kicked atoms and their ligands. A trial ends once the leading atom has turned back, or has come clear, with whatever it carries, by 2.5 Å more than the covalent radii's sum and at least 4 Å, or by 0.8 Å less once it's over the whole slab and pulled by under 0.2 eV/Å. One that does neither in 1.6 ps or 700 steps, or that nears the slab's next image, counts as not leaving. One that is clear counts as leaving if it has energy to spare. That is its kinetic energy along the normal, less the binding that remains and the numerical drift of the total energy, of which a hot molecule, or one with atoms that weren't kicked, is charged only its rise's share. The binding comes from the slab and the fragment calculated apart, each neutral and as it stands. Kicks are tried until one that takes it off and one that doesn't lie within 6%. That assumes that a stronger kick never does less, which can fail where the atom runs into others or can take them with it. Where that seemed likely, a weaker kick was tried too.", "limits": "This is one site and one direction, and counts only the first flight. What leaves is taken to be neutral, and the electrons stay in their lowest state that was found. Their total spin is free to change, which a real flight may be too quick for, and would then cost more. There are no vibrations, which would spread the threshold, and no spin–orbit coupling, which would lower it for a heavy open-shell atom. It isn't the ion energy at which sputtering begins, since an ion passes on only part of its energy, and that has to be turned outwards.", "check_against_measurements": "Three thresholds in r²SCAN were checked against electron-beam damage. A threshold's largest part is the energy to free an atom, which was checked by 24 elements' cohesive energies, without zero-point or spin–orbit terms. In r²SCAN those are a mean of 0.36 eV (6%) off, and the differences between elements 0.51 eV (25%), of which 94% have the right sign. The three thresholds meet the marks that were set beforehand, and those differences miss theirs, of 20%. Neither check has a surface of this sort, so it's unchecked.", "slab": "Ti₃₂F₁₈N₂₆, over 71 Å². The slab was cut from the bulk crystal, with 4 atomic layers. The lowest 2 are held at the bulk's places. The modified layer is the lowest, in r²SCAN+rVV10 in our DFT code, of those that learned potentials proposed after 17,645 trial structures. A plasma leaves a layer that is less ordered, and often thicker. Its lattice is r²SCAN+rVV10's, from our DFT code. Its free atoms were relaxed in r²SCAN in VASP, to a largest force of 0.04 eV/Å.", "threshold_in_r²SCAN": {"eV": 10.2, "between_eV": [9.934, 10.48], "found": "as the middle of those two kicks, to within 2.7%", "the_Ti_leaves_just_above_it_as": "TiF₂"}, "the_kicked_atoms": {"about": "In r²SCAN, before the kick. Bonds are judged by distance, up to 1.25 times the covalent radii's sum, but none is counted between a compound's cations, and only one for an H on a non-metal. Bader's charges scatter by about 0.1 e between like atoms.", "kicked_mass_Da": 66.9, "depth_of_the_Ti_under_the_highest_atom_Å": 1.89, "bonds_to_the_rest_Å": {"Ti–F": [1.96, 1.98, 2.02, 2.1, 2.26]}, "bonds_within_the_group_Å": {"Ti–F": [1.77]}, "Bader_charges_e": {"the_kicked_Ti": 2.1, "the_whole_group": 1.49, "mean_of_the_atoms_that_hold_it": {"F": -0.74}}, "the_slab's_moment_μB": 0.21}, "frozen_removal_energy": {"about": "The energy to take the kicked atoms far away with every atom frozen, theirs and the slab's, as single points on the r²SCAN structure. The slab and the free atoms are each neutral, and each the lowest that a few starting spins led to. The other methods start from r²SCAN's electronic states, and only rVV10 has long-range dispersion. Nothing relaxes, so it's more than a desorption energy.", "eV": {"r²SCAN": 8.12, "r²SCAN+rVV10": 8.35, "PBEsol": 7.73, "RPBE": 6.47}, "the_methods": "agree that it costs energy", "spread_eV": 1.88, "spread_%_of_r²SCAN's": 23.1, "moments_in_r²SCAN_μB": {"free TiF": 3, "the slab that is left": 0.22}}, "trials_in_r²SCAN": [{"kick_eV": 9.416, "outcome": "the Ti turned back, while still moving fast sideways", "after_fs": 338, "steps_calculated": 137, "highest_rise_of_the_group's_centre_Å": 4.4, "drift_of_the_total_energy_%_of_the_kick": 0.3}, {"kick_eV": 9.934, "outcome": "the Ti turned back", "after_fs": 243, "steps_calculated": 105, "highest_rise_of_the_group's_centre_Å": 4.65, "drift_of_the_total_energy_%_of_the_kick": -0.4}, {"kick_eV": 10.48, "outcome": "TiF₂ leaves", "after_fs": 243, "steps_calculated": 107, "highest_rise_of_the_group's_centre_Å": 5.36, "kinetic_energy_along_the_normal_eV": 0.34, "binding_that_remains_eV": 0.2, "spare_eV": 0.14, "drift_of_the_total_energy_%_of_the_kick": 0.0}, {"kick_eV": 11.06, "outcome": "TiF₂ leaves", "after_fs": 210, "steps_calculated": 97, "highest_rise_of_the_group's_centre_Å": 5.58, "kinetic_energy_along_the_normal_eV": 0.7, "binding_that_remains_eV": 0.2, "spare_eV": 0.44, "drift_of_the_total_energy_%_of_the_kick": 0.8}, {"kick_eV": 11.67, "outcome": "TiF₂ leaves", "after_fs": 249, "steps_calculated": 113, "highest_rise_of_the_group's_centre_Å": 6.03, "kinetic_energy_along_the_normal_eV": 0.37, "binding_that_remains_eV": 0.04, "spare_eV": 0.31, "drift_of_the_total_energy_%_of_the_kick": 0.4}], "the_slowest_flight_that_left": {"about": "In r²SCAN, after the kick of 10.48 eV. The rise, the kinetic energy and the pull are along the normal, for the centre of mass of the kicked atoms with any ligands that hung on them, less any that have broken away. Their moment is that within the PAW spheres, which hold only part of it.", "columns": ["fs", "rise_Å", "kinetic_energy_eV", "the_cell's_potential_energy_eV", "pull_back_eV_per_Å", "moment_μB"], "rows": [[9.46, 0.51, 9.38, 0.97, 3.15, 0.9], [20.69, 1.07, 8.05, 1.84, 1.56, 1.15], [30.09, 1.51, 7.48, 2.24, 1.04, 1.37], [41.36, 2.03, 6.86, 2.73, 1.58, 1.5], [53.81, 2.56, 5.85, 3.41, 2.4, 1.55], [65.81, 3.03, 4.59, 4.01, 3.02, 1.55], [80.8, 3.52, 2.97, 4.91, 3.55, 1.55], [101.29, 4.02, 1.26, 5.9, 3.18, 1.61], [140.94, 4.52, 0.54, 5.77, -2.4, 1.4], [189.48, 5.0, 0.14, 5.81, -0.88, 1.4]], "hardest_pull_eV_per_Å": 3.55, "at_a_rise_of_Å": 3.52, "as_TiF₂_comes_clear": {"angle_from_the_normal_deg": 59, "kinetic_energy_of_its_sideways_motion_eV": 0.91, "kinetic_energy_of_its_rotation_and_vibration_eV": 0.9, "kinetic_energy_of_the_slab_eV": 1.96, "largest_move_of_an_atom_of_the_slab_Å": 1.99}}, "tests_of_the_method": {"The frozen removal energy in r²SCAN on a shifted 4×4 mesh": {"eV": 8.12, "difference_eV": 0.0, "difference_%": 0.0}}, "structure": {"about": "In Å, with atoms counted from 0.", "cell": [[8.449, 0.0, 0.0], [0.0, 8.449, 0.0], [0.0, 0.0, 25.0]], "symbols": ["Ti", "Ti", "Ti", "Ti", "Ti", "Ti", "Ti", "Ti", "N", "N", "N", "N", "N", "N", "N", "N", "Ti", "Ti", "Ti", "Ti", "Ti", "Ti", "Ti", "Ti", "N", "N", "N", "N", "N", "N", "N", "N", "Ti", "Ti", "Ti", "Ti", "Ti", "Ti", "Ti", "N", "N", "N", "N", "N", "N", "Ti", "Ti", "Ti", "N", "N", "F", "F", "F", "F", "F", "F", "F", "Ti", "N", "Ti", "Ti", "Ti", "Ti", "Ti", "N", "F", "F", "F", "F", "F", "F", "F", "F", "F", "F", "F"], "positions": [[2.112, 4.224, 2.0], [4.224, 6.336, 2.0], [2.112, 0.0, 2.0], [4.224, 2.112, 2.0], [6.336, 4.224, 2.0], [0.0, 6.336, 2.0], [6.336, 0.0, 2.0], [0.0, 2.112, 2.0], [4.224, 4.224, 2.0], [6.336, 6.336, 2.0], [4.224, 0.0, 2.0], [6.336, 2.112, 2.0], [0.0, 4.224, 2.0], [2.112, 6.336, 2.0], [0.0, 0.0, 2.0], [2.112, 2.112, 2.0], [4.224, 4.224, 4.112], [6.336, 6.336, 4.112], [4.224, 0.0, 4.112], [6.336, 2.112, 4.112], [0.0, 4.224, 4.112], [2.112, 6.336, 4.112], [0.0, 0.0, 4.112], [2.112, 2.112, 4.112], [6.336, 4.224, 4.112], [0.0, 6.336, 4.112], [6.336, 0.0, 4.112], [0.0, 2.112, 4.112], [2.112, 4.224, 4.112], [4.224, 6.336, 4.112], [2.112, 0.0, 4.112], [4.224, 2.112, 4.112], [6.333, 4.219, 6.134], [-0.078, 6.411, 6.173], [6.343, 0.001, 6.228], [-0.068, 2.046, 6.291], [4.299, 6.418, 6.166], [2.106, -0.004, 6.165], [4.287, 2.022, 6.157], [-0.027, 4.234, 6.351], [0.002, -0.004, 6.219], [2.111, 2.093, 6.335], [4.228, 4.222, 6.278], [6.334, 6.34, 6.218], [4.231, -0.002, 6.222], [2.117, 6.214, 8.396], [4.33, -6.324, 11.618], [7.48, 1.037, 9.635], [0.034, 2.165, 8.48], [6.326, 2.109, 6.213], [8.025, 2.165, 11.243], [6.497, 0.057, 8.27], [5.72, -6.986, 10.312], [-2.201, 4.205, 8.198], [4.179, 2.166, 8.254], [5.856, 3.002, 12.468], [7.313, 4.944, 13.51], [2.108, 4.239, 6.471], [2.113, 6.36, 6.324], [0.042, 4.16, 8.41], [2.415, 4.314, 10.756], [2.03, 2.192, 8.392], [4.11, 4.225, 8.293], [7.558, 3.913, 12.074], [2.064, 4.194, 8.649], [2.407, 6.264, 10.403], [2.154, -0.014, 8.282], [8.466, -0.307, 10.242], [-0.76, 4.586, 10.233], [0.074, 6.312, 8.297], [9.424, 4.559, 12.011], [11.047, 2.114, 10.424], [4.189, 6.279, 8.324], [4.42, -4.505, 10.285], [4.028, -7.822, 12.506], [3.232, 3.566, 12.411]], "held_atoms": [0, 1, 2, 3, 4, 5, 6, 7, 8, 9, 10, 11, 12, 13, 14, 15, 16, 17, 18, 19, 20, 21, 22, 23, 24, 25, 26, 27, 28, 29, 30, 31], "kicked_atoms": [46, 74], "direction_of_the_kick": [0, 0, 1], "moves_of_over_0.2_Å_by_the_end_of_the_trial_at_10.48_eV": {"Ti 46": [0.91, 1.86, 5.34], "F 50": [-0.35, -0.62, 0.28], "F 52": [0.34, 0.63, -0.4], "F 54": [-0.12, -0.13, 0.17], "F 55": [0.79, -0.05, 4.44], "F 56": [-1.19, -1.21, -1.04], "Ti 60": [0.44, -0.87, 1.23], "Ti 62": [-0.1, -0.13, 0.24], "Ti 63": [0.26, -0.53, 0.12], "F 65": [-0.57, -1.34, 1.23], "F 68": [0.78, -0.48, 0.27], "F 69": [-0.19, -0.12, -0.03], "F 70": [-0.01, -1.36, 1.13], "F 71": [-0.67, 0.0, 0.19], "F 72": [-0.11, -0.1, 0.16], "F 73": [-0.48, 0.19, 0.27], "F 74": [0.64, 4.85, 5.41], "F 75": [0.63, 0.34, 0.88]}}, "run_times": ["r²SCAN relaxation in VASP, 3 runs (76 atoms): 2,087 to 3,784 s each on 32 vCPUs (AMD EPYC, Intel Xeon).", "single point in VASP (r²SCAN), 7 runs (73 to 76 atoms): 674 to 3,204 s each on 32 vCPUs (AMD EPYC, Intel Xeon).", "single points of a free atom or molecule in VASP, in several spin states (r²SCAN), 4 runs (2 to 3 atoms): 182 to 374 s each on 16 vCPUs (AMD EPYC).", "a leg of a r²SCAN trajectory in VASP, 26 runs (76 atoms): 1,164 to 10,231 s each on 32 vCPUs (AMD EPYC, Intel Xeon).", "single points in VASP (r²SCAN, r²SCAN+rVV10, PBEsol, RPBE), 2 runs (74 to 76 atoms): 1,052 to 1,697 s each on 32 vCPUs (AMD EPYC, Intel Xeon).", "single points of a free atom or molecule in VASP, in several spin states (r²SCAN, r²SCAN+rVV10, PBEsol, RPBE) (2 atoms): 244 s on 16 vCPUs (AMD EPYC).", "r²SCAN single point in VASP, with Bader's charges by critic2 (76 atoms): 1,210 s on 32 vCPUs (AMD EPYC)."]}